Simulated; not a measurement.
{"formula": "CsPbBr3", "space_group": "Pnma", "property": "electric field gradients and quadrupole couplings", "method": {"name": "r²SCAN+rVV10", "program": "dft", "known_error": "In our tests on 74 crystals, 83 quadrupole couplings of various elements lay typically 10% from the measured ones, and within 25% four times in five, though small ones can be far off."}, "notes": ["The gradients are for atoms at rest. Vzz is the tensor's principal value of largest size. A coupling is the size of eQVzz/h, for the isotope's tabulated quadrupole moment Q (Stone, IAEA, INDC(NDS)-0833, 2021). A site's number counts its element's sites in the structure's order.", "Spin–orbit coupling is left out, which can move the gradients at and beside Pb. In our tests it moved some heavy elements' by next to nothing, and Bi's in Bi₂Se₃ by over half.", "We haven't compared a gradient at Pb with measurement, so the known error doesn't cover it.", "The remaining notes are on the crystal's structure and ground state.", "A real form can lie above another if it is made at high pressure or temperature. DFT can also misrank two forms, as r²SCAN puts rutile above anatase, and hcp Co above bcc.", "Without spin–orbit coupling, the gap in r²SCAN+rVV10 of a halide of Tl or Pb is typically about 10% too narrow.", "With spin–orbit coupling a gap in r²SCAN+rVV10 is usually too narrow, so it needn't be nearer the real one than the gap without."], "caution": "The crystal's structure or ground state is in some doubt; see the notes after the results.", "structure": {"cell": {"a": 8.435, "b": 11.732, "c": 7.909}, "sites": [["Cs", "4c", 0.0725, 0.25, 0.4746], ["Pb", "4a", 0, 0, 0], ["Br", "4c", 0.4957, 0.25, 0.5696], ["Br", "8d", 0.196, 0.5361, 0.6892]], "relaxed_in": "r²SCAN+rVV10", "starting_structure": "a measured one from the Crystallography Open Database"}, "values": {"sites": {"Cs": {"Vzz_1e21_V_per_m2": 2.34, "asymmetry": 0.42, "isotope": "133Cs", "quadrupole_coupling_size_MHz": 0.194, "highest_NQR_line_MHz": 0.041}, "Pb": {"Vzz_1e21_V_per_m2": 2.16, "asymmetry": 0.46}, "Br1": {"Vzz_1e21_V_per_m2": 19.3, "asymmetry": 0.16, "Vzz_axis": "along b (towards a neighbouring Pb)", "isotope": "79Br", "quadrupole_coupling_size_MHz": 144, "highest_NQR_line_MHz": 72.5}, "Br2": {"Vzz_1e21_V_per_m2": 18.2, "asymmetry": 0.01, "Vzz_axis": "at 18° to its shortest bond (to Pb)", "isotope": "79Br", "quadrupole_coupling_size_MHz": 136, "highest_NQR_line_MHz": 68.0}}}, "measured": ["The measured quadrupole coupling of its Br atoms is 136.36 MHz, for ⁷⁹Br, the larger of two sites' couplings, at room temperature, from NQR and NMR spectra (quoted by Piveteau et al., Journal of the American Chemical Society, 2020).", "The measured highest quadrupole resonance of its Br atoms is 68.06 MHz, for ⁷⁹Br, the higher of two lines, at room temperature, by nuclear quadrupole resonance, on a powder (Dubenska et al., Chemistry of Materials, 2026)."], "ground_state": {"method": "r²SCAN+rVV10", "program": "dft", "energy_above_hull_meV_per_atom": 14, "magnetic_order": "none"}, "notes_on_the_results": {"notes": ["By Löwdin's projections, Br1's p orbital along the axis of Vzz holds 1.67 electrons, and the two across it 1.87 each on average; Br2's p orbital along the axis of Vzz holds 1.67 electrons, and the two across it 1.87 each on average. These counts move charge from anions to cations, so they compare only between sites with like neighbours, and to about 0.03 electron. In our tests such counts followed large changes of a gradient, but not always those of about 10%.", "The remaining notes are on the crystal's structure and ground state.", "The crystal lies 14 meV per atom above another structure of this formula, one from the Materials Project in space group Pnma too but with its atoms arranged differently."]}, "run_times": {"this_property": ["r²SCAN+rVV10 single point with electric field gradients (20 atoms, 72 k-points): 15 s on 16 vCPUs (AMD EPYC).", "r²SCAN+rVV10 single point (20 atoms, 72 k-points): 24 s on 16 vCPUs (AMD EPYC).", "Together these used 10 vCPU-minutes."]}}